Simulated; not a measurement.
{"formula": "KEuSiS4", "space_group": "P2_1", "property": "relaxed structure and ground state", "method": {"name": "vdW-DF2", "program": "VASP 6.6.1", "in_general": "The crystal is relaxed with density functional theory in VASP, a plane-wave PAW code, using vdW-DF2, a nonlocal van der Waals functional, with spin. DFT starts from a learned potential's guess (PET-MAD or PET-OMat) where that lies near the starting structure, and from the starting structure too where the guess goes far. A few collinear magnetic orders are tried wherever a moment survives, and the relaxation keeps the starting symmetry unless such an order lowers it. All this is at 0 K, for perfectly ordered crystals, without zero-point energy, spin–orbit coupling or a Hubbard U. VASP gives the energies, forces and stresses, and our own optimiser moves the atoms and the cell, with the stress corrected for the finite cutoff.", "caveats": ["The ground state's runs didn't search the filling of the open d or f shell, so a state of lower energy, perhaps with a gap, may have been missed."]}, "caution": "Some of these results are doubtful; see the notes after them.", "structure": {"cell": {"a": 6.776, "b": 6.831, "c": 8.638, "beta": 107.46}, "sites": [["K", "2a", 0.2214, 0, 0.4325], ["Eu", "2a", 0.2667, 0.028, 0.944], ["Si", "2a", 0.2837, 0.4823, 0.1876], ["S", "2a", 0.0902, 0.4349, 0.9406], ["S", "2a", 0.0905, 0.4782, 0.3432], ["S", "2a", 0.4854, 0.7535, 0.7648], ["S", "2a", 0.467, 0.7456, 0.2147]], "relaxed_in": "vdW-DF2", "starting_structure": "a measured one from the Crystallography Open Database", "before_relaxation": {"space_group": "P2_1", "cell": {"a": 6.426, "b": 6.582, "c": 8.566, "beta": 107.83}, "sites": [["K", "2a", 0.2251, 0, 0.434], ["Eu", "2a", 0.2701, 0.02, 0.9493], ["Si", "2a", 0.2835, 0.4871, 0.18], ["S", "2a", 0.0858, 0.441, 0.9343], ["S", "2a", 0.0884, 0.4863, 0.3355], ["S", "2a", 0.4795, 0.751, 0.7733], ["S", "2a", 0.4811, 0.7504, 0.2095]]}}, "values": {"volume_Å3_per_atom": 27.25, "density_g_per_cm3": 3.02, "formation_energy_eV_per_atom": -1.41, "band_gap_eV": 0.0, "magnetic_order": "ferromagnetic", "net_spin_moment_μB_per_formula_unit": 6.0, "largest_atomic_spin_moment_μB": 6.42}, "measured": ["Measured at 170 K: a = 6.426 Å, b = 6.582 Å, c = 8.566 Å and β = 107.83° (Evenson and Dorhout, Inorganic Chemistry, 2001; COD 4319634). The relaxed volume is 10.6% larger. In the measured cell, the relaxed fractional coordinates put every atom within 0.12 Å of its measured place."], "notes_on_the_results": {"notes": ["Relaxed KEuSiS₄: space group P2_1, 14 atoms in the primitive cell, 27.25 Å³ per atom, 3.02 g/cm³", "Neighbours: K has 8 S at 3.27 to 3.70 Å. Eu has 7 S at 2.92 to 3.08 Å. Si has 4 S (1 at 2.14, 2 at 2.16 and 1 at 2.17 Å) [SiS₄ tetrahedron, angles 103 to 115°]. S1 has 1 Si at 2.17 Å, 2 Eu at 2.95 and 3.02 Å and 1 K at 3.31 Å. S2 has 1 Si at 2.14 Å, 1 Eu at 2.92 Å and 3 K (1 at 3.27, 1 at 3.41 and 1 at 3.70 Å). S3 and S4 have 1 Si at 2.16 Å, 2 Eu at 2.97 to 3.08 Å and 2 K at 3.35 to 3.56 Å. The shortest Eu–Si distance is 3.57 Å and K–Si 3.93 Å.", "Formation energy: −1.410 eV per atom, from bcc K (space group Im-3m), bcc Eu (space group Im-3m, antiferromagnetic in vdW-DF2), Si (space group Fd-3m) and orthorhombic S₈ (space group Fddd).", "Magnetism: undecided, since the lowest states are too close to rank with confidence. One has opposed spins and no net moment, and the results here are for another, which is ferromagnetic, with a net moment of 6.00 μB per formula unit (μ₀M = 0.367 T). The moments within atomic spheres, whose radii are about 0.4 of each atom's shortest bond and so grow with it, are Eu 6.42, S1 −0.08, S2 −0.07, S3 −0.07, S4 −0.08 μB.", "This is the lowest state found from 11 collinear starts. On the structure relaxed from parallel spins, rougher runs with fewer k-points give the states these energies in meV per Eu, by the share of Eu–Eu pairs that are opposed: parallel, 0; none at 4.56 Å, none at 5.27 Å and all at 8.18 Å, +1.6; 1/4 at 4.56 Å, 1/4 at 5.27 Å and 1/4 at 8.18 Å, +9.5; half at 4.56 Å, half at 5.27 Å and half at 8.18 Å, +11.7; all at 4.56 Å, none at 5.27 Å and all at 8.18 Å, +15.7. With the full k-points, and relaxed only where that promised a gain, the best other state lies 1.8 meV per Eu higher. The list leaves out further states, from +13.0 up.", "Band gap (vdW-DF2): none, as the valence and conduction bands overlap, by at least 0.09 eV. The density of states at the Fermi level, averaged over about 0.1 eV, is 0.56 per eV per atom. Its spin polarisation is 100%, in favour of the majority spin. It is a half-metal: the minority spin has a gap of 3.48 eV, with the Fermi level 0.19 eV above the gap's lower edge. But vdW-DF2 puts europium's filled 4f states too high, which often closes a gap, and makes what is said of the two spins unreliable. The electrons here nearly fill whole bands, so the real crystal may well be a semiconductor."], "on_the_method": {"caveats": ["The density of states at the Fermi level, averaged over about 0.1 eV, is 0.56 per eV per atom. Its spin polarisation is 100%, in favour of the majority spin. It is a half-metal: the minority spin has a gap of 3.48 eV, with the Fermi level 0.19 eV above the gap's lower edge. But vdW-DF2 puts europium's filled 4f states too high, which often closes a gap, and makes what is said of the two spins unreliable."]}}, "run_times": {"this_calculation": ["VASP, vdW-DF2 single point, 10 runs (14 atoms, spin-polarised): from 2.2 min (18 k-points, light settings) to 7.9 min (120 k-points) on 16 vCPUs, summing to 46 min.", "VASP, vdW-DF2 single point, 10 runs (spin-polarised): from 5.6 min (28 atoms, 36 k-points, light settings) to 1.9 h (56 atoms, 24 k-points, light settings) on 32 vCPUs, summing to 3.2 h.", "The learned potential PET-OMat, finite-difference Hessian to precondition DFT's relaxation (14 atoms): 10 s on 4 vCPUs (Intel Xeon).", "VASP, vdW-DF2 relaxation (14 atoms, 60 k-points, spin-polarised, 7 steps): 32 min on 16 vCPUs (AMD EPYC).", "VASP, vdW-DF2 single point with band energies (14 atoms, 120 k-points, bands at 160 k-points, spin-polarised): 14 min on 16 vCPUs (AMD EPYC).", "Together these used 126 vCPU-hours."]}}